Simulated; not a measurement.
{"formula": "NiCr5S8", "space_group": "P-1", "property": "plasma frequency and Fermi velocity", "method": {"name": "r²SCAN", "program": "The DFT code and BoltzTraP2 26.3.1", "known_error": "In our tests on 28 metals, its plasma frequencies missed the measured ones by 13% in the median and were mostly too high, most of all in the magnets Fe and FeSn, at 1.7 and 2.6 times the measured."}, "notes": ["BoltzTraP2 interpolated the bands from 10586 irreducible k-points. The sums over the Fermi surface are at 300 K, without spin–orbit coupling. The plasma frequency is Drude's, unscreened. All electrons are taken to have one mean free path λ, which isn't calculated. Correlations that make electrons heavier are left out.", "These are the figures of the magnetic order that is given, and can change much with that order.", "The remaining notes are on the crystal's structure and ground state.", "Without a U, r²SCAN can turn an insulating sulfide or selenide with moments into a metal, as r²SCAN did GaV₄S₈ in our tests, though most such metals had no gap in HSE06 either.", "r²SCAN can give a metal moments that are too large, or that the real one lacks, and can choose the wrong order.", "r²SCAN's large moments on Cr made several metals' volumes over 5% too large in our tests."], "caution": "The crystal's structure or ground state is in some doubt; see the notes after the results.", "values": {"plasma_frequency_eV": 1.58, "rms_fermi_velocity_1e5_m_per_s": 2.67, "resistivity_times_mean_free_path_1e-16_ohm_m2": 55.9, "lowest_plasma_frequency_eV": 1.13, "highest_plasma_frequency_eV": 1.89, "resistivity_times_mean_free_path_along_best_axis_1e-16_ohm_m2": 40.4, "resistivity_times_mean_free_path_along_worst_axis_1e-16_ohm_m2": 99.5, "spin_polarisation_of_current_percent": 100}, "structure": {"cell": {"a": 6.543, "b": 6.64, "c": 6.909, "alpha": 104.99, "beta": 105.44, "gamma": 116.29}, "sites": [["Ni", "1a", 0, 0, 0], ["Cr", "1b", 0, 0, 0.5], ["Cr", "2i", 0.2461, 0.7236, 0.9949], ["Cr", "2i", 0.2527, 0.7203, 0.4908], ["S", "2i", 0.1976, 0.4466, 0.16], ["S", "2i", 0.1963, 0.4496, 0.6632], ["S", "2i", 0.2901, 0.022, 0.8264], ["S", "2i", 0.2871, 0.0242, 0.3289]], "relaxed_in": "r²SCAN", "starting_structure": "a calculated one from the Materials Project"}, "ground_state": {"method": "r²SCAN", "program": "dft", "energy_above_hull_meV_per_atom": 13, "magnetic_order": "ferrimagnetic", "kind_of_order_is_decided_in_this_method": false}, "notes_on_the_results": {"notes": ["The plasma frequency is 1.89 eV at 23° from [011], 1.62 at 17° from c and 1.13 at 6° from the normal to the bc plane, with a root mean square of 1.58.", "The resistivity times λ is 40.4 × 10⁻¹⁶ Ω m² at 24° from [011], 53.1 at 15° from c and 99.5 at 5° from the normal to the bc plane, with a harmonic mean of 55.9.", "The mean plasma frequency is 1.58 eV for the majority spin and 0.00 eV for the minority spin, which add in squares. In these sums the two spins have 0.22 and 0.00 states per eV and atom. With one relaxation time, the current's spin polarisation is 100%, in favour of the majority spin.", "The remaining notes are on the crystal's structure and ground state.", "The magnetic order is undecided, since the lowest states are too close to rank with confidence."]}, "run_times": {"this_property": ["r²SCAN single point with band energies, 41 runs (14 atoms, 448 k-points, spin-polarised): from 48 s to 98 s (both of those: bands at 460 k-points) on 16 vCPUs, summing to 52 min.", "BoltzTraP2, band interpolation and Boltzmann transport, 3 runs (14 atoms, 5 bands): from 2 s (172 irreducible k-points) to 7 s (1,276 irreducible k-points) on 4 vCPUs, summing to 12 s.", "BoltzTraP2, band interpolation and Boltzmann transport, 2 runs (14 atoms, 5 bands): 22 s (3,611 irreducible k-points) and 4.1 min (10,586 irreducible k-points) on 32 vCPUs (AMD EPYC).", "Together these used 16 vCPU-hours."]}}